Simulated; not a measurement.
{"formula": "Sc4MgRh2Pd", "space_group": "R-3m", "property": "Bader charges", "method": {"name": "r²SCAN, with Bader's analysis of the density", "program": "our DFT code", "known_error": "In our tests on over 100 crystals, our DFT code's and VASP's mean charges of an element differed by 0.01 e in the median, and by about 0.3 e at most, in perchlorates, where our DFT code's match a calculation with all the electrons."}, "notes": ["Sites are numbered by element in the order of the structure's list, and are given only where an element's atoms differ by 0.05 e or more.", "A Bader charge is not an oxidation state: in a salt it's usually smaller, and in an alloy it also counts how the atoms share the space.", "Our own script averages the atoms' charges, and gives any maximum of the density on a bond between two like atoms of a non-metal or metalloid to those atoms.", "Electrons between the atoms, as in an electride, count as an atom's unless the density has a maximum there."], "values": {"mean_charges_e": {"Sc": 1.49, "Mg": 1.29, "Rh": -2.81, "Pd": -1.64}, "charges_of_unlike_sites_e": {"Sc1": 1.53, "Sc2": 1.45}, "mean_basin_volumes_Å3": {"Sc": 11.4, "Mg": 7.6, "Rh": 33.3, "Pd": 24.4}}, "structure": {"cell": {"a": 4.662, "c": 22.959}, "sites": [["Sc", "6c", 0, 0, 0.129], ["Sc", "6c", 0, 0, 0.3797], ["Mg", "3a", 0, 0, 0], ["Rh", "6c", 0, 0, 0.2521], ["Pd", "3b", 0, 0, 0.5]], "relaxed_in": "r²SCAN", "starting_structure": "a calculated one from the Alexandria database"}, "ground_state": {"method": "r²SCAN", "program": "our DFT code", "energy_above_hull_meV_per_atom": 50, "magnetic_order": "none"}, "run_times": {"this_property": ["Our DFT code, r²SCAN single point with Bader charges (8 atoms, 784 k-points): 20 s on 4 vCPUs (AMD EPYC)."]}}